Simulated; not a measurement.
{"formula": "Ag2PdIrF8", "space_group": "P-1", "property": "phonon spectrum", "method": {"name": "harmonic phonons by finite displacements in r²SCAN", "program": "The DFT code for the forces and phonopy 4.13 for the interpolation, with our own scripts for the force constants and sums", "known_error": "In our tests of r²SCAN on magnetic insulators, mostly with a U, the highest optical frequency at Γ, without any longitudinal shift, was typically 1% from the measured one and at worst 35% (17 crystals), and the entropy, which lacks the spins' part, up to 22% too low (4)."}, "notes": ["The force constants are from frozen waves at 8 distinct wavevectors, on a superlattice that is at least 9 Å across.", "The LO–TO splitting is from Born charges and ε∞ found by perturbation theory with PBEsol+U, on the crystal as relaxed in PBEsol+U, with a U of 2.5 eV on Ir, so the longitudinal modes and the highest frequency are less sure than the rest.", "The optical frequencies at Γ are without the shift of the longitudinal modes.", "The sums over the modes are given whether or not the crystal survives to each temperature, and leave out anharmonicity, thermal expansion and the spins' part.", "An instability between the calculated wavevectors could be missed, as could a weak one to a uniform strain.", "The Debye temperature is that of a Debye spectrum with the same mean frequency, and can lie far from the usual one, which rests on the sound waves.", "The dispersion's lines are in the reciprocal axes of the conventional cell, and run from Γ up to the wave that doubles the primitive cell. A point with * is interpolated, which is least sure for the lowest branches, and can make a real mode imaginary. At ζ = 0 the longitudinal modes have their shift for that direction. On a superlattice under 10 Å across, a low mode with * can be off by half or more, as one was in our test of HfVGe.", "Wavevectors q are in the reciprocal axes of the conventional cell.", "The values leave out spin–orbit coupling.", "The remaining notes are on the crystal's structure and ground state.", "The magnetic orders were compared without spin–orbit coupling, which is strong on Ir, and can change which is lowest.", "r²SCAN can choose the wrong magnetic order, or give one to a crystal that really has none."], "caution": "Some of these results are doubtful; see the notes after them.", "values": {"has_imaginary_modes": null, "highest_frequency_cm-1": 598, "optical_frequencies_at_gamma_cm-1": [42, 56, 62, 68, 85, 94, 95, 102, 124, 133, 147, 148, 167, 172, 196, 204, 234, 241, 243, 244, 260, 275, 294, 318, 430, 494, 498, 508, 512, 541, 549, 568, 579], "highest_longitudinal_frequency_at_gamma_cm-1": 588, "frequencies_at_zone_boundary_cm-1": {"q = (1/2, 1/2, 0)": [19, 21, 33, 40, 44, 57, 71, 84, 92, 98, 105, 114, 131, 134, 136, 155, 170, 205, 215, 217, 240, 251, 252, 263, 281, 302, 321, 427, 495, 500, 509, 514, 550, 562, 570, 574], "q = (0, 0, 1/2)": [22, 35, 35, 48, 61, 71, 71, 75, 88, 97, 98, 121, 125, 144, 154, 179, 194, 196, 205, 211, 228, 241, 243, 260, 277, 289, 375, 386, 487, 499, 502, 539, 540, 549, 576, 580], "q = (0, 1/2, 1/2)": [24, 35, 48, 52, 60, 64, 74, 75, 86, 110, 112, 117, 120, 145, 151, 172, 193, 203, 206, 218, 236, 238, 250, 262, 276, 279, 375, 380, 468, 497, 530, 540, 544, 554, 575, 591], "q = (1/2, 1/2, 1/2)": [26, 28, 46, 46, 59, 66, 77, 78, 90, 92, 98, 105, 121, 124, 149, 165, 194, 198, 206, 221, 233, 236, 245, 268, 285, 291, 375, 380, 478, 501, 507, 537, 548, 562, 570, 572], "q = (1/2, 0, 1/2)": [31, 37, 39, 54, 55, 65, 72, 75, 84, 99, 110, 115, 116, 138, 147, 155, 196, 207, 210, 213, 236, 237, 256, 266, 278, 287, 375, 381, 468, 497, 531, 537, 552, 559, 577, 579], "q = (1/2, 0, 0)": [32, 46, 48, 59, 60, 69, 70, 74, 78, 79, 94, 110, 117, 133, 153, 174, 184, 203, 217, 232, 239, 246, 249, 257, 273, 305, 319, 428, 476, 508, 512, 530, 552, 558, 575, 583], "q = (0, 1/2, 0)": [41, 42, 43, 58, 59, 63, 66, 69, 77, 94, 100, 115, 128, 148, 154, 175, 196, 198, 210, 230, 236, 246, 248, 258, 265, 301, 318, 428, 476, 507, 512, 528, 543, 551, 575, 598]}, "dispersion_cm-1": {"(ζ, 0, 0)": {"ζ = 0": [0, 0, 0, 42, 56, 62, 75, 88, 94, 96, 102, 124, 136, 147, 148, 167, 172, 200, 205, 234, 241, 243, 246, 260, 275, 294, 318, 431, 494, 502, 510, 512, 549, 567, 570, 579], "ζ = 1/4*": [21, 32, 44, 48, 57, 60, 74, 77, 81, 91, 105, 118, 129, 133, 152, 172, 177, 201, 215, 225, 242, 244, 248, 260, 273, 299, 319, 429, 482, 508, 512, 519, 550, 565, 572, 580], "ζ = 1/2": [32, 46, 48, 59, 60, 69, 70, 74, 78, 79, 94, 110, 117, 133, 153, 174, 184, 203, 217, 232, 239, 246, 249, 257, 273, 305, 319, 428, 476, 508, 512, 530, 552, 558, 575, 583]}, "(0, ζ, 0)": {"ζ = 0": [0, 0, 0, 42, 56, 62, 70, 85, 94, 96, 104, 124, 137, 147, 148, 167, 172, 196, 204, 235, 241, 243, 244, 260, 275, 295, 318, 430, 494, 501, 509, 512, 546, 549, 579, 582], "ζ = 1/4*": [20, 27, 45, 51, 54, 66, 68, 75, 78, 92, 108, 121, 133, 146, 152, 172, 184, 197, 207, 232, 236, 241, 252, 261, 269, 298, 318, 429, 481, 507, 512, 519, 544, 551, 576, 591], "ζ = 1/2": [41, 42, 43, 58, 59, 63, 66, 69, 77, 94, 100, 115, 128, 148, 154, 175, 196, 198, 210, 230, 236, 246, 248, 258, 265, 301, 318, 428, 476, 507, 512, 528, 543, 551, 575, 598]}, "(0, 0, ζ)": {"ζ = 0": [0, 0, 0, 42, 56, 62, 68, 87, 94, 95, 105, 124, 133, 147, 148, 167, 174, 196, 205, 234, 241, 243, 245, 260, 279, 295, 318, 430, 494, 498, 512, 517, 543, 549, 579, 582], "ζ = 1/4*": [8, 19, 40, 53, 57, 59, 64, 79, 85, 96, 112, 117, 128, 146, 164, 168, 177, 195, 204, 230, 233, 242, 244, 260, 278, 290, 340, 416, 491, 498, 504, 530, 542, 549, 579, 580], "ζ = 1/2": [22, 35, 35, 48, 61, 71, 71, 75, 88, 97, 98, 121, 125, 144, 154, 179, 194, 196, 205, 211, 228, 241, 243, 260, 277, 289, 375, 386, 487, 499, 502, 539, 540, 549, 576, 580]}}, "density_of_states": {"bin_width_cm-1": 40, "percent_of_modes": [6, 16, 11, 8, 7, 10, 10, 4, 2, 1, 2, 2, 6, 8, 6]}, "mean_frequency_cm-1": 245, "mean_frequency_by_element_cm-1": {"Ag": 85, "Pd": 176, "Ir": 185, "F": 301}, "debye_temperature_of_the_mean_frequency_K": 470, "widest_gap_cm-1": 37, "branch_groups": [{"branches": 26, "range_cm-1": [0, 305], "kinetic_energy_percent": {"F": 58, "Ag": 23}}, {"branches": 2, "range_cm-1": [318, 431], "kinetic_energy_percent": {"F": 88}}, {"branches": 8, "range_cm-1": [468, 598], "kinetic_energy_percent": {"F": 90}}], "zero_point_energy_meV_per_atom": 45.5, "vibrational_free_energy_meV_per_atom": {"50 K": 45, "100 K": 40, "200 K": 22, "298 K": -6, "600 K": -131, "1000 K": -353}, "vibrational_entropy_J_per_K_mol_atoms": {"50 K": 5.2, "100 K": 12.0, "200 K": 23.0, "298 K": 31.0, "600 K": 47.0, "1000 K": 59.4}, "isochoric_heat_capacity_J_per_K_mol_atoms": {"50 K": 7.2, "100 K": 12.8, "200 K": 18.7, "298 K": 21.4, "600 K": 23.9, "1000 K": 24.6}, "isochoric_specific_heat_at_298_K_J_per_g_K": 0.386, "mean_on_site_force_constant_N_per_m": {"Ag": 61, "Pd": 327, "Ir": 754, "F": 135}, "rms_displacement_along_one_axis_at_298_K_Å": null, "rms_displacement_along_one_axis_at_0_K_Å": null, "rms_displacement_by_axis_at_298_K_Å": null}, "structure": {"cell": {"a": 4.808, "b": 5.207, "c": 7.083, "alpha": 86.31, "beta": 89.76, "gamma": 86.41}, "sites": [["Ag", "2i", 0.4461, 0.5127, 0.7468], ["Pd", "1a", 0, 0, 0], ["Ir", "1b", 0, 0, 0.5], ["F", "2i", 0.1346, 0.1339, 0.7393], ["F", "2i", 0.1124, 0.291, 0.3424], ["F", "2i", 0.3071, 0.7342, 1.0094], ["F", "2i", 0.3451, 0.7976, 0.4657]], "relaxed_in": "r²SCAN", "starting_structure": "a calculated one from the Alexandria database"}, "ground_state": {"method": "r²SCAN", "program": "dft", "energy_above_hull_meV_per_atom": 25, "magnetic_order": "antiferromagnetic", "kind_of_order_is_decided_in_this_method": false}, "notes_on_the_results": {"notes": ["Those differ slightly, which adds to the error of any difference between the runs, and can by itself fail a check.", "The zone's boundary is listed only where a wave doubles the cell. The softest mode there has 85% of its kinetic energy on F and 15% on Ag. F moves furthest.", "A mode at Γ or on the zone's boundary is too soft, beside the calculation's noise, to be sure of its frequency or that it's real, so the displacements are unsettled and may be far off, and the sums at 50 to 200 K are less sure than the rest.", "The forces are those of its calculated antiferromagnetic order at 0 K.", "The remaining notes are on the crystal's structure and ground state.", "The magnetic order is undecided, since the lowest states are too close to rank with confidence.", "The gap depends on the order: in r²SCAN and on the same k-points, another state, with a net moment of 1.0 μB per formula unit, has a gap that is 0.13 eV narrower.", "Without a U, the gap in r²SCAN of a compound with moments on an open d shell can be several times too narrow."]}, "run_times": {"this_property": ["r²SCAN single point, 180 runs (spin-polarised): from 62 s (24 atoms, 144 k-points) to 13 min (48 atoms, 72 k-points) on 16 vCPUs, summing to 12 h.", "PBEsol+U single point, 6 runs (24 atoms, spin-polarised): from 14 s (36 k-points) to 2.0 min (144 k-points) on 16 vCPUs (Intel Xeon), summing to 4.4 min.", "PBEsol+U single point, 4 runs (24 atoms, 18 k-points, spin-polarised, light settings): 24 to 31 s each on 4 vCPUs (Intel Xeon), summing to 1.9 min.", "PBEsol+U search for the lowest filling of the orbitals, 2 runs (24 atoms, spin-polarised, light settings): 37 s (12 k-points) and 2.1 min (8 k-points) on 4 vCPUs (Intel Xeon).", "PBEsol+U single point (24 atoms, 36 k-points, spin-polarised): 19 s on 16 vCPUs (Intel Xeon).", "PBEsol+U single point (24 atoms, 18 k-points, spin-polarised, light settings): 63 s on 4 vCPUs (Intel Xeon).", "PBEsol+U relaxation, 2 runs (24 atoms, spin-polarised): 63 s (75 k-points, 2 steps) and 2.8 min (64 k-points, 25 steps) on 16 vCPUs (Intel Xeon).", "PBEsol+U single point with band energies, 2 runs (24 atoms, 120 k-points, spin-polarised): 37 s (bands at 61 k-points) and 71 s (bands at 203 k-points) on 16 vCPUs.", "PBEsol+U DFPT permittivity and Born charges with their ground state (24 atoms, 120 k-points, further k-points of its own for the field's response, spin-polarised): 15 min on 16 vCPUs (Intel Xeon).", "phonopy, phonon spectrum and thermal properties from given force constants (12 atoms): 6 s on 4 vCPUs (AMD EPYC).", "phonopy, phonon density of states from given force constants (12 atoms): 3 s on 4 vCPUs (AMD EPYC).", "phonopy, phonon dispersion from given force constants (12 atoms): 2 s on 4 vCPUs (AMD EPYC).", "Together these used 196 vCPU-hours."]}}